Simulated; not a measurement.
{"formula": "SrPt2SnSb", "space_group": "P2_1/m", "property": "orbital make-up of the electronic states", "method": {"name": "r²SCAN, with Löwdin's projections of the states", "program": "our DFT code", "known_error": "In our tests on 61 crystals, our DFT code and VASP agreed within 0.05 eV on a centre and 1 point on a share nine times in ten, but another choice of orbitals often changes a share by 10 to 60% of itself, and typically moves a centre by 0.1 eV, or by 0.3 for an early metal's d and 0.7 for a metal's p."}, "notes": ["Our DFT code projects the states on free atoms' orbitals, made orthogonal by Löwdin's method, and our own script averages over energy, so counts and shares are approximate.", "A shell's centre is the mean energy of the middle 80% of its filled states, over all its element's atoms, and its marks are the means around their 10% and 90% points. Its count includes its share of the bonds, so a formally empty shell has one too.", "Energies are from the Fermi level, and states are counted down to −12 eV, or −17 for Sn 5s, Sn 5p, Sb 5s and Sb 5p. A shell may have gaps between its marks, so its centre is a mean and needn't be a level. Weight in a distant band can pull a mark far out, and the centre too.", "Densities of states are of both spins, and are converged to about 5%, except beside narrow peaks and in dips. Those at the Fermi level are averaged over about 0.1 eV, so beside a steep edge they take in its tail.", "The rest of the states lies in shells that aren't named, such as most elements' outer s, or in no orbital, as between the atoms. Most metals' empty p shells aren't projected on, so their neighbours' counts and shares take in part of that weight.", "The empty d shell of Sr is projected on for the shares, and not for the counts.", "The d shell of Sr is wide enough to take in part of the neighbours' states, so its weight at the Fermi level can be too high.", "These states are calculated without spin–orbit coupling, which would split Pt 5d, Sb 5p and Sn 5p."], "structure": {"cell": {"a": 4.688, "b": 4.62, "c": 10.682, "beta": 91.97}, "sites": [["Sr", "2e", 0.2404, 0.25, 0.2436], ["Pt", "2e", 0.2621, 0.25, 0.6283], ["Pt", "2e", 0.8062, 0.25, 0.0027], ["Sn", "2e", 0.7525, 0.25, 0.5011], ["Sb", "2e", 0.2916, 0.25, 0.8765]], "relaxed_in": "r²SCAN", "starting_structure": "a calculated one from the Open Quantum Materials Database"}, "values": {"filled_shells": {"Pt 5d": {"electrons_per_atom": 9.2, "centre_eV": -3.55, "lower_mark_eV": -5.2, "upper_mark_eV": -1.8}, "Sn 5s": {"electrons_per_atom": 1.5, "centre_eV": -7.81, "lower_mark_eV": -10.1, "upper_mark_eV": -2.2}, "Sn 5p": {"electrons_per_atom": 2.9, "centre_eV": -3.37, "lower_mark_eV": -7.1, "upper_mark_eV": -0.6}, "Sb 5s": {"electrons_per_atom": 1.7, "centre_eV": -10.12, "lower_mark_eV": -11.3, "upper_mark_eV": -3.6}, "Sb 5p": {"electrons_per_atom": 3.6, "centre_eV": -3.91, "lower_mark_eV": -6.1, "upper_mark_eV": -0.6}}, "states_at_the_fermi_level_per_eV_per_atom": 0.4, "mean_states_per_eV_per_atom_in_ranges_from_the_fermi_level": {"−1.5 to 0 eV": 0.52, "−0.3 to 0 eV": 0.39, "0 to 0.3 eV": 0.4, "0 to 1.5 eV": 0.35}, "shares_at_the_fermi_level_percent": {"Pt 5d": 29, "Sb 5p": 23, "Sr 4d": 18, "Sn 5p": 16, "Sn 5s": 3, "Sb 5s": 2, "the rest": 9}, "states_at_the_fermi_level_per_eV_per_atom_of_its_element": {"Sr 4d": 0.35, "Pt 5d": 0.29, "Sn 5s": 0.051, "Sn 5p": 0.33, "Sb 5s": 0.042, "Sb 5p": 0.46}}, "ground_state": {"method": "r²SCAN", "program": "our DFT code", "energy_above_hull_meV_per_atom": 16, "magnetic_order": "none"}, "notes_on_the_results": {"notes": ["Within 1.5 eV of the Fermi level the density of states, per eV and atom and averaged over about 0.1 eV, is highest (0.61) at −1.35 eV. Within 1.5 eV of the Fermi level it is lowest (0.21) at the upper end of that range."]}, "run_times": {"this_property": ["Our DFT code, r²SCAN single point with density of states, 2 runs (10 atoms, 256 k-points, 1,176-point k-mesh for the density of states): 46 to 50 s each on 16 vCPUs (AMD EPYC).", "Of these, the runs added for the analysis of the shells (methods run: r²SCAN) used 13 vCPU-minutes.", "Of these, the runs added for the analysis of the Fermi level (methods run: r²SCAN) used 12 vCPU-minutes.", "A calculation may also rest on runs that weren't added for it."]}}